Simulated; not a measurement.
{"formula": "Zr2NbTe4", "space_group": "C2/m", "property": "plasma frequency and Fermi velocity", "method": {"name": "r²SCAN+rVV10", "program": "The DFT code and BoltzTraP2 26.3.1", "known_error": "In our tests on 28 metals, its plasma frequencies missed the measured ones by 13% in the median and were mostly too high, most of all in the magnets Fe and FeSn, at 1.7 and 2.6 times the measured."}, "notes": ["BoltzTraP2 interpolated the bands from 868 irreducible k-points. The sums over the Fermi surface are at 300 K, without spin–orbit coupling, averaged over magnetic domains. The plasma frequency is Drude's, unscreened. All electrons are taken to have one mean free path λ, which isn't calculated. Correlations that make electrons heavier are left out.", "These are the figures of the magnetic order that is given, and can change much with that order.", "The remaining notes are on the crystal's structure and ground state.", "r²SCAN+rVV10 can give a metal moments that are too large, or that the real one lacks, and can choose the wrong order."], "caution": "The crystal's structure or ground state is in some doubt; see the notes after the results.", "values": {"plasma_frequency_eV": 1.97, "rms_fermi_velocity_1e5_m_per_s": 3.25, "resistivity_times_mean_free_path_1e-16_ohm_m2": 43.9, "lowest_plasma_frequency_eV": 1.32, "highest_plasma_frequency_eV": 2.3, "resistivity_times_mean_free_path_along_best_axis_1e-16_ohm_m2": 32.6, "resistivity_times_mean_free_path_along_worst_axis_1e-16_ohm_m2": 89.7}, "structure": {"cell": {"a": 15.111, "b": 3.878, "c": 7.141, "beta": 117.14}, "sites": [["Zr", "4i", 0.2511, 0, 0.2907], ["Nb", "2a", 0, 0, 0], ["Te", "4i", 0.1055, 0, 0.4437], ["Te", "4i", 0.3697, 0, 0.0423]], "relaxed_in": "r²SCAN+rVV10", "starting_structure": "a calculated one from the Alexandria database"}, "ground_state": {"method": "r²SCAN+rVV10", "program": "dft", "energy_above_hull_meV_per_atom": 58, "magnetic_order": "antiferromagnetic"}, "notes_on_the_results": {"notes": ["The plasma frequency is 2.30 eV along b, 2.17 at 9° from the normal to the ab plane and 1.32 at 9° from a, with a root mean square of 1.97. On their own k-mesh, these sums have 0.38 states per eV and atom at the Fermi level.", "The resistivity times λ is 32.6 × 10⁻¹⁶ Ω m² along b, 37.7 at 2° from the normal to the ab plane and 89.7 at 2° from a, with a harmonic mean of 43.9.", "The remaining notes are on the crystal's structure and ground state.", "In its magnetic order, a distortion shifts atoms by up to 0.01 Å, which is averaged out in the structure that is given."]}, "run_times": {"this_property": ["r²SCAN+rVV10 single point with band energies, 6 runs (14 atoms, 320 k-points, spin-polarised): from 57 s (bands at 320 k-points) to 5.2 min (bands at 434 k-points) on 16 vCPUs, summing to 16 min.", "BoltzTraP2, band interpolation and Boltzmann transport, 3 runs (14 atoms, 12 bands): from 4 s (112 irreducible k-points) to 6 s (868 irreducible k-points) on 4 vCPUs (AMD EPYC), summing to 15 s.", "Together these used 4.3 vCPU-hours."]}}